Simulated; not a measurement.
{"step": "Mo(NH3)(CO)3* → Mo(NH2)(CO)3* + H*", "face": "β-Mo₂N(001)", "about": "Part of a network of reactions for the thermal atomic layer deposition of Mo2N on itself. The slab was cut from the crystal at rev-vdW-DF2's lattice (a = 4.244, c = 7.987 Å), and is 10.3 Å thick, with its lowest 67% of atoms held and Mo and N outermost. In rev-vdW-DF2 it had the lowest surface energy of 12 endings with the film's own formula, of 8 low-index faces that aren't polar, each in its smallest cell. In rev-vdW-DF2's tests of this slab with Cl, CO and an adatom, a finer k-mesh than the energies' moved an energy of adsorption by up to 0.03 eV (1.3%), a wider cell (where the site was the same) by 0.01 eV (0.4%), and more held layers by 0.01 eV (0.6%), where the percentages are of those energies' mean size. In rev-vdW-DF2 3.5% of the bulk crystal's phonon modes are imaginary, down to 125i cm⁻¹, so it may distort, though this slab didn't. By that functional's static energies this ending would take up more N wherever the film is stable, so a lone fragment here binds to a face that would probably be partly covered. Vibrations are taken on a rigid slab, so by the reduced mass the stretch of a bond to one of its N, other than H's, can be a quarter or more too low. The film is taken to be this form of the crystal, though it may grow in another, or be amorphous.", "method": "Plane-wave PAW DFT in our DFT code. rev-vdW-DF2 made the structures and vibrations, from starts that learned potentials proposed, and r²SCAN+rVV10, optB88-vdW and RPBE are single points on those structures. optB88-vdW is close kin to rev-vdW-DF2, so their agreement shows little, and RPBE has no dispersion, so it binds large fragments too weakly. A star marks what is adsorbed. Each fragment is alone in its cell on a clean face, where a film that grows is crowded and rough. Energies are electronic, with no zero-point energy unless they say so. The slab is Mo72N36, with its lowest 72 atoms held, in a cell of 1.08 nm² by 27.5 Å, with a dipole correction. Its k-mesh is 2×2 shifted for structures and 3×3 shifted for energies, which are extrapolated from a Gaussian smearing of 0.2 eV. Each energy had a search for lower electronic states. rev-vdW-DF2's also tested for a magnet, and the other methods have spin only where it found one. Wavenumbers are with the slab held still, so by the reduced mass the stretch of a bond to one of its atoms is too low, by up to about half where that atom is much the lighter. Reactants and products are each at their lowest found, and apart, from runs that aren't among those timed here. Atoms count as bonded within 1.22 times the sum of their covalent radii plus 0.1 Å, and hollows of different stacking aren't told apart.", "search": "The learned potential PET-MAD began 18 scans and 40 guesses with the bonds half made, and refined the lowest, which it also tried at 24 other places. Another learned potential climbed from 32 copies of the lowest tops. DFT tried 4 of the lowest paths, and a lower one may exist. Moves between sites and conformers are taken to be faster than the step. One calculator jumped between all these structures, which is the likely cause of any warning on its trajectory's energy.", "known_errors": ["Against 15 barriers of small molecules on Ru, Rh, Ir and NiAl, derived from measurements (three are those of functionals that match molecular beams, one of them RPBE), the mean absolute error was 0.41 eV (46% of the mean size) in rev-vdW-DF2, 0.50 (55%) in r²SCAN+rVV10, 0.35 (39%) in optB88-vdW and 0.16 (18%) in RPBE. On average rev-vdW-DF2 put the 7 from the gas 0.56 eV (77%) too low, the 5 splittings on the surface 0.29 eV (31%) too low and the 3 recombinations 0.28 eV (22%) too high. In rev-vdW-DF2, 29 differences between them of over 0.2 eV (0.87 on average) were 58% off, and 86% had the right sign. So rev-vdW-DF2 missed our pass mark (0.2 eV and 25%, with differences under 50% off and 85% right in sign). RPBE met it. Trends between faces are barely tested. No measured case had a halogen, a precursor or a large ligand, or was on Mo or a silicide.", "In all 26 whole reactions that were checked against tabulated enthalpies (of metal halides, carbonyls and RuO₄), all four methods put the way from the gaseous precursor to the film too far uphill, by a mean 1.6 to 1.9 eV a molecule (47% to 57% of the mean size). Their spread doesn't show this error, and how it's shared among the steps is unknown.", "A random 162 steps were searched again on PET-MAD alone, about three times as hard and from another seed. In rev-vdW-DF2 its top was over 0.1 eV lower (about 14% of a typical barrier) in 24, and that much higher in 11. Only 10 of the lower ones were converged saddles that lead to the products, and those were at most 0.5 eV lower.", "As a test of the program alone, VASP made r²SCAN+rVV10 single points on the same structures for 1099 steps of smaller fragments without spin. Its barriers differed from our DFT code's by a mean 0.004 eV (0.6% of their mean size), and by at most 0.03."], "outcome": "The top is a saddle that was converged on DFT's forces, with a negative curvature along its mode. DFT relaxations from its two sides gave the structures before and after it. Those could stop at 0.05 eV/Å, so either may be a shelf and no true minimum.", "top_above_the_reactants_eV": {"rev-vdW-DF2": 1.34, "r²SCAN+rVV10": 1.47, "optB88-vdW": 1.37, "RPBE": 1.34, "range": "0.13 eV, 9% of their mean size (0.13 eV without RPBE)"}, "reaction_energy_eV": {"rev-vdW-DF2": -0.26, "r²SCAN+rVV10": -0.19, "optB88-vdW": -0.25, "RPBE": -0.23, "range": "0.07 eV, 30% of their mean size (0.07 eV without RPBE)", "signs": "agree"}, "rates": {"about": "By transition-state theory, at kT/h over the highest in free energy of the top and the two sides, with no tunnelling, diffusion or count of equivalent paths. Where two fragments meet, a constant is per site, and is to be multiplied by both coverages. The adsorbate's atoms vibrate harmonically on a rigid slab, with imaginary modes and those under 50 cm⁻¹ raised to that, which understates the entropy of what is loosely bound.", "°C": [200, 300, 400], "forward": {"rev-vdW-DF2_zero_point_change_to_the_top_eV": -0.2, "rev-vdW-DF2_prefactor_over_the_top_at_300_°C_per_s": "1.1e+13", "log10_rate_constant_per_s": {"rev-vdW-DF2": [0.7, 2.9, 4.5], "r²SCAN+rVV10": [-0.6, 1.8, 3.5], "optB88-vdW": [0.5, 2.7, 4.3], "RPBE": [0.8, 3.0, 4.5], "range": [1.4, 1.2, 1.0], "range_without_RPBE": [1.3, 1.1, 1.0]}}, "backward": {"rev-vdW-DF2_zero_point_change_to_the_top_eV": 0.01, "rev-vdW-DF2_prefactor_over_the_top_at_300_°C_per_s": "1.5e+13", "log10_rate_constant_per_s": {"rev-vdW-DF2": [-4.0, -1.0, 1.2], "r²SCAN+rVV10": [-4.6, -1.5, 0.7], "optB88-vdW": [-4.2, -1.1, 1.0], "RPBE": [-3.7, -0.7, 1.4], "range": [0.9, 0.8, 0.7], "range_without_RPBE": [0.6, 0.5, 0.5]}}}, "in_rev-vdW-DF2": {"apart": {"Mo(NH3)(CO)3*": "Mo to 4 Mo and 1 N; C to 2 Mo (×2); O to 2 Mo (×2); C to 1 Mo", "Mo(NH2)(CO)3*": "Mo to 4 Mo and 1 N; C to 2 Mo (×2); O to 2 Mo (×2); N to 1 Mo", "H*": "H to 4 Mo"}, "along_the_path": {"before": {"eV_against_the_top_on_the_structures_mesh": -0.85, "parting_N8–H10_Å": 1.03, "bonded": "Mo to 3 Mo and 1 N; C to 2 Mo (×2); O to 2 Mo (×2)"}, "top": {"eV_against_the_top_on_the_structures_mesh": 0.0, "parting_N8–H10_Å": 1.38, "bonded": "Mo to 4 Mo and 1 N; C to 2 Mo (×2); O to 2 Mo (×2); N to 1 Mo; H to 1 Mo"}, "after": {"eV_against_the_top_on_the_structures_mesh": -1.53, "parting_N8–H10_Å": 2.94, "bonded": "Mo to 4 Mo and 1 N; C to 2 Mo (×2); O to 2 Mo (×2); N to 1 Mo; H to 3 Mo"}}, "at_the_top": {"bonds_to_the_slab_Å": {"Mo1–N(s)": [2.22], "Mo1–Mo(s)": [2.66, 2.98, 3.05, 3.42], "C2–Mo(s)": [2.17, 2.27], "O3–Mo(s)": [2.19, 2.39], "C6–Mo(s)": [2.16, 2.23], "O7–Mo(s)": [2.17, 2.37], "N8–Mo(s)": [2.42], "H10–Mo(s)": [1.9]}, "own_bonds_Å": {"Mo1–C2": 2.04, "C2–O3": 1.34, "Mo1–C4": 1.98, "C4–O5": 1.17, "Mo1–C6": 2.09, "C6–O7": 1.35, "Mo1–N8": 2.33}, "bader_charge_e": -1.92, "bader_charges_e": {"Mo1": 1.29, "C2": -0.12, "O3": -1.11, "C4": 0.71, "O5": -1.1, "C6": -0.17, "O7": -1.09, "N8": -1.11}, "work_function_eV": {"clean": 4.15, "with_it": 4.73}, "d_band_centre_of_the_bonded_atoms_when_clean_eV": -0.3, "largest_move_of_a_slab_atom_Å": 0.34, "wavenumbers_cm-1": "1268i 37 45 106 130 136 179 216 233 239 281 306 367 384 395 409 416 418 433 445 457 477 514 596 854 995 1030 1074 1423 1550 1906 3315 3387", "structure_Å": "Mo1 0.00 0.00 1.79; C2 -0.31 -1.92 1.15; O3 -0.22 -3.24 1.36; C4 0.47 -0.51 3.65; O5 0.79 -0.86 4.71; C6 1.95 0.37 1.12; O7 3.28 0.30 1.34; N8 -1.87 1.36 2.03; H9 -1.78 2.27 2.50; H10 -2.95 1.34 1.17; H11 -2.45 0.78 2.66; Mo(s) 1.12 -1.05 -0.38; Mo(s) -1.92 1.88 -0.33; N(s) -0.41 0.48 -0.34; Mo(s) -1.82 -1.20 -0.24; Mo(s) 1.27 1.91 -0.23; Mo(s) -1.80 -4.01 -0.27; Mo(s) 1.08 -3.97 -0.24; Mo(s) 4.09 1.85 -0.27; Mo(s) 4.06 -0.99 -0.23"}}, "run_times": ["a search for a fragment's poses with the learned potential PET-MAD (119 atoms): 2,212 s on 16 vCPUs (AMD EPYC).", "a search for a step's saddles with the learned potential PET-MAD (119 atoms): 2,912 s on 16 vCPUs (AMD EPYC).", "rev-vdW-DF2 search for a saddle and its ends in our DFT code, with the learned potential PET-MAD choosing the steps, 2 runs (119 atoms): 1,839 to 2,464 s each on 16 vCPUs (Intel Xeon).", "rev-vdW-DF2 relaxation of a slab in our DFT code (108 atoms): 56 s on 16 vCPUs (AMD EPYC).", "rev-vdW-DF2 single point on a slab in our DFT code, with a search for lower electronic states, 3 runs (108 to 119 atoms): 31 to 1,487 s each on 16 vCPUs (AMD EPYC, Intel Xeon).", "r²SCAN+rVV10 single point on a slab in our DFT code, with a search for lower electronic states, 2 runs (108 to 119 atoms): 227 to 291 s each on 16 vCPUs (AMD EPYC, Intel Xeon).", "optB88-vdW single point on a slab in our DFT code, with a search for lower electronic states, 2 runs (108 to 119 atoms): 84 to 95 s each on 16 vCPUs (AMD EPYC, Intel Xeon).", "RPBE single point on a slab in our DFT code, with a search for lower electronic states, 2 runs (108 to 119 atoms): 74 to 122 s each on 16 vCPUs (AMD EPYC, Intel Xeon).", "searches for saddles and their ends with a learned potential, and not DFT (119 atoms): 20 s on one shared H100.", "rev-vdW-DF2 force constants of an adsorbate by finite differences in our DFT code, 2 runs (119 atoms): 1,033 to 1,319 s each on 16 vCPUs (AMD EPYC, Intel Xeon)."]}